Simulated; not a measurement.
{"formula": "MnAlF5", "space_group": "Cmcm", "property": "Bader charges", "method": {"name": "r²SCAN+U (U = 1.7 eV on Mn), with Bader's analysis of the density", "program": "our DFT code", "known_error": "In our tests on over 100 crystals, our DFT code's and VASP's mean charges of an element differed by 0.01 e in the median, and by about 0.3 e at most, in perchlorates, where our DFT code's match a calculation with all the electrons."}, "notes": ["A Bader charge is not an oxidation state: in a salt it's usually smaller, and in an alloy it also counts how the atoms share the space.", "Our own script averages the atoms' charges, and gives any maximum of the density on a bond between two like atoms of a non-metal or metalloid to those atoms.", "The remaining notes are on the crystal's structure and ground state.", "In our tests on five chlorides and bromides, the gap in r²SCAN with a U was up to 1.5 eV too narrow. We have tested no fluoride, whose gap may be several eV too narrow.", "r²SCAN+U can choose the wrong magnetic order, or give one to a crystal that really has none."], "structure": {"cell": {"a": 3.59, "b": 9.897, "c": 9.518}, "sites": [["Mn", "4a", 0, 0, 0], ["Al", "4c", 0, 0.2953, 0.25], ["F", "4c", 0, 0.8079, 0.25], ["F", "8f", 0, 0.1713, 0.1165], ["F", "8f", 0, 0.428, 0.1154]], "relaxed_in": "r²SCAN+U (U = 1.7 eV on Mn)", "starting_structure": "a measured one from the Crystallography Open Database"}, "values": {"mean_charges_e": {"Mn": 1.69, "Al": 2.65, "F": -0.87}, "mean_basin_volumes_Å3": {"Mn": 10.4, "Al": 3.0, "F": 14.2}}, "ground_state": {"method": "r²SCAN+U", "program": "our DFT code", "energy_above_hull_meV_per_atom": 12, "magnetic_order": "antiferromagnetic"}, "run_times": {"this_property": ["Our DFT code, r²SCAN+U single point with Bader charges (28 atoms, 144 k-points, spin-polarised): 44 s on 16 vCPUs (AMD EPYC)."]}}